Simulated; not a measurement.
{"material": "amorphous SiO₂/largely crystalline HfO₂ with an oxide layer of 75% Nb and 25% Sn", "family": "dipole layers between amorphous silica and largely crystalline hafnia", "design": {"dopant": "Nb", "codopant": "Sn", "share": 25}, "added_cations_1e14_per_cm2": {"Nb": 5.44, "Sn": 1.81}, "method": "Learned potentials made this structure. NEP89 quenched the two films, and PET-MAD relaxed them, and then, with every mass set to 25 u, melted the middle of the stack at 5000 K, held it at 3200 K for 4.5 ps, cooled it to 1400 K in 9 ps and then to 100 K, and relaxed it. r²SCAN at 500 eV (PAW, Γ point, dipole correction) then relaxed it for up to 12 steps, towards 0.12 eV/Å. Atoms tagged 0 stayed where the potentials put them, and those tagged 2 moved as one body. The undoped stacks' and crystalline oxides' values were calculated beforehand in the DFT code, with the same PAW files. A threshold shift is the vacuum step of a blank, which is the same stack with a layer of HfO₂, less this stack's.", "check_against_measurements": "This method missed its check: for six elements, differences between mean shifts were 0.32 V off, where 0.25 was allowed and predicting no change gives 0.44. That supports a large change's direction, and not its size. The other quantities are unchecked. No measured shift was compared for Nb. No measured shift was compared for Sn.", "limits": "There is no silicon channel, gate metal or fixed charge, and the layer was put at the interface by hand. The potentials have no explicit long-range electrostatics. PET-MAD's energies favour large dipoles more than r²SCAN's do, so it probably exaggerates differences between layers. The slab's free faces can set its gap. The melt's height is fixed by an assumed volume for each oxide, which the added thickness mostly repeats.", "note": "This is one small glass. Its step scatters from glass to glass by 0.6 to 1.2 V, depending on the layer, so only the mean of many is a prediction. A state's shares are as the DFT code divides it among the atoms, and another division would give other shares.", "zero_of_the_shifts": "The blank only adds HfO₂ to HfO₂, which should shift nothing, yet its vacuum step lies 0.26 ± 0.05 V from that of the stack with no layer, for an unknown cause. So the zero of these shifts is unsure by about that much, and those from the blank were mostly more negative than the measured ones. This layer's mean shift is negative from the blank and positive from the stack with no layer, so the calculation doesn't show which way it moves a threshold.", "threshold_shift_of_all_cells_V": {"mean": -0.261, "standard_error": 0.077, "cells": 123, "mean_from_the_stack_with_no_layer": 0.012}, "r2SCAN": {"vacuum_step_hafnia_less_silica_eV": -0.505, "slab_gap_eV": 2.254, "highest_filled_state_shares": {"O": 0.95, "Si": 0.0, "Hf": 0.03, "Nb": 0.01, "Sn": 0.0}, "lowest_empty_state_shares": {"O": 0.52, "Si": 0.02, "Hf": 0.02, "Nb": 0.06, "Sn": 0.38}, "threshold_shift_V": -1.172, "largest_force_left_eV_per_angstrom": 1.475, "dopants": {"Nb": {"effective_coordination_number": 5.11, "oxygen_bond_angstrom": 1.939, "share_of_its_oxygens_on_Si": 0.07, "share_of_its_oxygens_on_Hf": 0.76}, "Sn": {"effective_coordination_number": 4.32, "oxygen_bond_angstrom": 1.982, "share_of_its_oxygens_on_Si": 0.22, "share_of_its_oxygens_on_Hf": 0.44}}, "Si_O_Si_bridges": 46, "oxygens_on_one_Si": 4, "O_O_bonds": 0}, "structure_from_the_learned_potentials": {"cell_angstrom": [10.5, 10.5, 30.0], "elements": "O O O O Si O O Si Si Si O O Si O O O O Si Si O O O O O Si Si O Si O O O O O Si Si Si O Si Si Si Si O O O O O O Si O O O O O O O O O O Si Si Si O O Si O O Si O O O Si O O O Hf O O Hf O O O Hf O O Hf O Hf Hf O O O O Hf Hf Hf O O O Hf Hf O O O O O O O Hf Hf Hf Hf O O Hf Hf O O O O Hf O O Hf Hf O Hf O Hf O O O Hf O O O O O O Hf O O O O O O Nb Sn O O O O O O Nb Sn O Nb O O O O Nb O O O O Nb O O O Nb", "tags": "010010111110011101101110100110101000000001110010011010100001000001101110212112121222212221121112211222222211111112221111121121121212121222221211111111111111111111111111111", "positions_angstrom": [[6.782, 2.084, 7.616], [8.936, 3.858, 10.239], [2.41, 1.189, 8.413], [6.141, 0.869, 5.376], [8.87, 9.522, 13.913], [6.708, 7.78, 6.644], [4.604, 4.742, 12.361], [10.292, 10.201, 11.27], [10.012, 5.05, 9.869], [6.62, 8.582, 11.996], [2.24, 3.392, 12.298], [4.824, 8.987, 5.497], [7.979, 6.825, 7.062], [4.685, 2.106, 12.061], [5.091, 5.856, 10.065], [9.258, 6.348, 10.476], [10.348, 5.186, 8.298], [2.424, 0.252, 9.808], [8.769, 7.788, 9.978], [9.706, 1.882, 8.018], [1.25, 0.368, 10.938], [9.438, 0.31, 17.395], [5.678, 7.266, 12.204], [5.014, 4.557, 7.813], [5.158, 0.796, 11.209], [10.426, 5.354, 6.682], [1.465, 5.712, 6.23], [0.92, 4.449, 12.358], [2.27, 9.227, 9.32], [2.702, 5.34, 8.508], [7.598, 2.679, 12.448], [10.083, 3.88, 6.126], [9.798, 4.05, 12.637], [9.359, 0.531, 8.852], [7.016, 2.098, 6.003], [4.957, 0.007, 6.104], [5.346, 5.989, 5.554], [6.513, 0.741, 8.473], [1.21, 9.049, 8.136], [5.143, 7.518, 6.164], [9.977, 2.309, 6.472], [9.952, 8.741, 10.602], [7.36, 8.338, 10.563], [0.856, 4.89, 10.768], [9.336, 6.486, 6.187], [7.905, 10.429, 8.491], [3.804, 0.285, 10.554], [2.366, 6.455, 7.381], [0.948, 1.643, 6.137], [5.841, 10.038, 12.01], [6.13, 1.182, 9.973], [7.331, 5.355, 7.252], [3.866, 10.011, 15.919], [8.602, 1.874, 5.663], [3.793, 3.635, 10.111], [1.222, 7.476, 7.926], [6.362, 3.542, 5.603], [3.753, 7.246, 7.027], [2.174, 0.802, 6.817], [5.675, 5.737, 11.616], [5.979, 4.816, 6.532], [10.334, 9.829, 8.412], [5.356, 10.391, 7.702], [4.13, 4.898, 9.129], [1.809, 9.721, 6.789], [9.415, 8.735, 15.178], [3.781, 3.457, 11.748], [3.577, 0.885, 5.996], [9.346, 0.76, 10.454], [7.184, 5.107, 11.776], [8.375, 3.95, 11.781], [8.545, 7.534, 8.382], [7.691, 5.639, 22.798], [7.834, 1.721, 19.029], [2.439, 6.758, 23.094], [2.425, 1.322, 17.148], [9.95, 7.64, 18.366], [9.441, 1.506, 23.095], [9.209, 1.654, 21.048], [7.689, 8.165, 22.605], [9.436, 7.029, 20.91], [4.189, 4.174, 24.194], [4.181, 2.917, 22.611], [5.939, 8.13, 24.557], [2.439, 1.509, 23.096], [7.506, 6.941, 19.14], [5.941, 6.756, 23.089], [4.188, 9.423, 24.192], [2.442, 5.324, 24.624], [6.017, 0.229, 17.276], [0.674, 5.437, 19.465], [0.686, 8.164, 22.608], [7.758, 8.37, 20.528], [4.614, 1.332, 16.559], [4.207, 3.106, 20.423], [5.942, 5.322, 24.618], [0.687, 2.915, 22.613], [5.771, 9.468, 20.525], [4.524, 5.244, 16.413], [5.94, 1.507, 23.094], [9.44, 2.879, 24.566], [2.437, 8.131, 24.564], [5.939, 0.071, 24.621], [2.44, 0.073, 24.622], [4.189, 0.392, 22.802], [7.689, 2.914, 22.61], [5.944, 1.79, 20.93], [9.23, 5.764, 19.017], [7.713, 3.065, 20.524], [0.845, 3.476, 20.494], [2.346, 0.63, 19.258], [7.806, 9.766, 19.129], [2.43, 5.269, 16.955], [0.689, 9.42, 24.193], [7.69, 9.419, 24.191], [9.44, 0.069, 24.622], [2.666, 4.426, 20.866], [2.358, 9.61, 20.69], [5.956, 6.993, 21.027], [6.147, 0.479, 19.184], [0.508, 1.742, 19.356], [7.69, 0.39, 22.804], [2.628, 5.7, 19.129], [4.01, 8.431, 20.415], [9.439, 8.128, 24.56], [0.757, 8.204, 20.163], [2.443, 7.018, 20.956], [7.691, 4.173, 24.19], [3.788, 9.594, 18.58], [9.438, 5.322, 24.62], [5.907, 4.335, 20.823], [0.69, 4.171, 24.197], [2.538, 1.838, 20.936], [5.938, 2.882, 24.562], [4.406, 4.515, 18.772], [0.69, 0.388, 22.803], [0.692, 5.637, 22.804], [2.438, 2.881, 24.567], [9.441, 6.756, 23.091], [4.181, 8.167, 22.608], [7.488, 4.432, 18.929], [4.188, 5.641, 22.803], [6.116, 2.885, 17.244], [3.754, 3.296, 15.995], [2.105, 7.628, 18.561], [2.047, 3.183, 16.854], [0.462, 5.648, 15.483], [5.599, 1.678, 14.762], [9.411, 4.201, 20.523], [1.271, 5.455, 13.544], [9.086, 5.054, 17.105], [1.513, 8.663, 16.144], [4.275, 1.621, 18.934], [5.953, 5.749, 19.486], [10.262, 9.057, 16.979], [4.431, 6.932, 19.058], [7.288, 2.041, 14.237], [8.123, 0.401, 14.333], [7.765, 8.618, 13.132], [2.024, 3.5, 18.713], [4.075, 7.166, 16.086], [9.456, 0.489, 19.335], [0.645, 3.537, 15.757], [9.65, 9.542, 20.649], [0.765, 9.829, 18.763], [8.232, 3.039, 15.419], [3.21, 8.605, 16.912], [10.019, 10.043, 12.843], [6.144, 4.702, 15.278], [6.142, 5.777, 17.431], [7.283, 4.202, 16.758]]}, "structure_after_r2SCAN": {"cell_angstrom": [10.5, 10.5, 30.0], "elements": "O O O O Si O O Si Si Si O O Si O O O O Si Si O O O O O Si Si O Si O O O O O Si Si Si O Si Si Si Si O O O O O O Si O O O O O O O O O O Si Si Si O O Si O O Si O O O Si O O O Hf O O Hf O O O Hf O O Hf O Hf Hf O O O O Hf Hf Hf O O O Hf Hf O O O O O O O Hf Hf Hf Hf O O Hf Hf O O O O Hf O O Hf Hf O Hf O Hf O O O Hf O O O O O O Hf O O O O O O Nb Sn O O O O O O Nb Sn O Nb O O O O Nb O O O O Nb O O O Nb", "tags": "010010111110011101101110100110101000000001110010011010100001000001101110212112121222212221121112211222222211111112221111121121121212121222221211111111111111111111111111111", "positions_angstrom": [[6.782, 2.084, 7.616], [9.072, 3.854, 10.231], [2.41, 1.189, 8.413], [6.141, 0.869, 5.376], [8.947, 9.504, 13.826], [6.708, 7.78, 6.644], [4.636, 4.745, 12.366], [10.338, 10.214, 11.219], [10.058, 5.109, 9.864], [6.654, 8.574, 11.993], [2.247, 3.586, 12.379], [4.824, 8.987, 5.497], [7.979, 6.825, 7.062], [4.595, 2.089, 12.013], [5.104, 5.842, 10.067], [9.23, 6.356, 10.479], [10.348, 5.186, 8.298], [2.462, 0.24, 9.788], [8.777, 7.807, 9.967], [9.706, 1.882, 8.018], [1.29, 0.393, 10.909], [9.885, 0.817, 16.847], [5.752, 7.228, 12.212], [5.014, 4.557, 7.813], [5.16, 0.774, 11.208], [10.426, 5.354, 6.682], [1.465, 5.712, 6.23], [0.945, 4.63, 12.339], [2.273, 9.216, 9.314], [2.702, 5.34, 8.508], [7.877, 2.58, 12.359], [10.083, 3.88, 6.126], [9.862, 4.208, 12.636], [9.359, 0.531, 8.852], [7.016, 2.098, 6.003], [4.957, 0.007, 6.104], [5.346, 5.989, 5.554], [6.513, 0.741, 8.473], [1.21, 9.049, 8.136], [5.143, 7.518, 6.164], [9.977, 2.309, 6.472], [9.974, 8.741, 10.592], [7.37, 8.358, 10.548], [0.917, 5.065, 10.768], [9.336, 6.486, 6.187], [7.905, 10.429, 8.491], [3.85, 0.2, 10.522], [2.366, 6.455, 7.381], [0.948, 1.643, 6.137], [5.862, 10.022, 12.018], [6.136, 1.187, 9.981], [7.331, 5.355, 7.252], [4.304, 10.3, 15.397], [8.602, 1.874, 5.663], [3.753, 3.653, 10.121], [1.222, 7.476, 7.926], [6.362, 3.542, 5.603], [3.753, 7.246, 7.027], [2.174, 0.802, 6.817], [5.719, 5.71, 11.598], [5.979, 4.816, 6.532], [10.334, 9.829, 8.412], [5.356, 10.391, 7.702], [4.13, 4.898, 9.129], [1.809, 9.721, 6.789], [9.691, 8.769, 15.047], [3.776, 3.491, 11.749], [3.577, 0.885, 5.996], [9.366, 0.769, 10.446], [7.2, 5.013, 11.726], [8.471, 3.966, 11.741], [8.545, 7.534, 8.382], [8.102, 6.234, 22.257], [8.274, 2.336, 18.49], [2.85, 7.353, 22.554], [2.727, 1.532, 16.66], [10.372, 8.228, 18.03], [9.852, 2.102, 22.555], [9.75, 2.313, 20.456], [8.1, 8.76, 22.065], [9.865, 7.592, 20.38], [4.6, 4.77, 23.654], [4.592, 3.513, 22.071], [6.35, 8.726, 24.017], [2.85, 2.104, 22.555], [7.911, 7.54, 18.588], [6.352, 7.352, 22.549], [4.599, 10.019, 23.652], [2.853, 5.919, 24.084], [6.483, 0.84, 16.749], [1.061, 5.724, 18.739], [1.097, 8.76, 22.068], [8.144, 8.966, 19.993], [4.86, 1.608, 16.096], [4.541, 3.675, 19.867], [6.353, 5.918, 24.077], [1.098, 3.51, 22.072], [6.204, 10.079, 19.981], [4.823, 5.559, 15.972], [6.351, 2.102, 22.554], [9.851, 3.474, 24.025], [2.848, 8.726, 24.023], [6.35, 0.666, 24.08], [2.851, 0.668, 24.081], [4.6, 0.987, 22.261], [8.1, 3.51, 22.069], [6.362, 2.418, 20.37], [9.653, 6.361, 18.588], [8.13, 3.691, 19.985], [1.204, 3.961, 19.974], [2.751, 1.122, 18.796], [8.232, 10.365, 18.59], [2.472, 5.646, 16.36], [1.1, 10.015, 23.652], [8.101, 10.014, 23.65], [9.851, 0.665, 24.082], [3.026, 5.007, 20.364], [2.8, 10.169, 20.229], [6.35, 7.6, 20.457], [6.592, 1.114, 18.677], [0.896, 2.395, 18.578], [8.101, 0.985, 22.263], [2.971, 6.278, 18.667], [4.478, 9.012, 19.935], [9.85, 8.723, 24.02], [1.14, 8.847, 19.778], [2.817, 7.58, 20.39], [8.102, 4.768, 23.65], [4.137, 10.11, 18.048], [9.849, 5.917, 24.079], [6.284, 4.927, 20.124], [1.101, 4.767, 23.656], [2.868, 2.401, 20.414], [6.349, 3.478, 24.022], [4.714, 5.179, 18.152], [1.101, 0.984, 22.262], [1.102, 6.232, 22.263], [2.849, 3.477, 24.027], [9.852, 7.351, 22.55], [4.592, 8.762, 22.067], [8.007, 5.045, 18.299], [4.6, 6.236, 22.262], [6.347, 3.539, 16.861], [3.936, 3.618, 15.65], [2.413, 8.145, 18.02], [2.297, 3.352, 16.562], [0.782, 5.685, 15.369], [5.813, 2.133, 14.373], [9.785, 4.844, 20.093], [1.217, 5.79, 13.461], [9.608, 5.88, 16.456], [1.846, 9.147, 15.649], [4.662, 2.092, 18.431], [6.335, 6.389, 18.86], [10.64, 9.524, 16.566], [4.799, 7.565, 18.524], [7.612, 2.077, 14.161], [8.15, 0.31, 14.378], [7.841, 8.576, 13.1], [2.712, 3.877, 18.305], [4.275, 7.452, 15.667], [9.864, 1.062, 18.812], [0.796, 3.694, 15.522], [10.012, 10.167, 20.196], [1.132, 10.398, 18.341], [8.528, 3.307, 15.18], [3.53, 8.971, 16.457], [10.054, 10.12, 12.79], [6.412, 5.139, 14.8], [6.489, 6.348, 16.858], [7.577, 4.682, 16.25]]}, "run_times": ["melt and quench of 2 cells with the learned potential PET-MAD, 64 runs (171 atoms): 3,361 to 6,929 s each on 4 vCPUs (AMD EPYC, Intel Xeon).", "r²SCAN relaxation, 128 runs (171 atoms): 155 to 892 s each on 16 vCPUs (AMD EPYC, Intel Xeon).", "HSE06 single point, 4 runs (171 atoms): 633 to 824 s each on 16 vCPUs (AMD EPYC, Intel Xeon)."]}